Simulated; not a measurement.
{"formula": "LaCuAu4In2", "space_group": "R-3m", "property": "plasma frequency and Fermi velocity", "method": {"name": "r²SCAN", "program": "The DFT code and BoltzTraP2 26.3.1", "known_error": "In our tests on 28 metals, its plasma frequencies missed the measured ones by 13% in the median and were mostly too high, most of all in the magnets Fe and FeSn, at 1.7 and 2.6 times the measured."}, "notes": ["BoltzTraP2 interpolated the bands from 319 irreducible k-points. The sums over the Fermi surface are at 300 K, without spin–orbit coupling. The plasma frequency is Drude's, unscreened. All electrons are taken to have one mean free path λ, which isn't calculated. Correlations that make electrons heavier are left out."], "values": {"plasma_frequency_eV": 5.29, "rms_fermi_velocity_1e5_m_per_s": 8.16, "resistivity_times_mean_free_path_1e-16_ohm_m2": 14.8, "lowest_plasma_frequency_eV": 3.26, "highest_plasma_frequency_eV": 6.06, "resistivity_times_mean_free_path_along_best_axis_1e-16_ohm_m2": 11.6, "resistivity_times_mean_free_path_along_worst_axis_1e-16_ohm_m2": 32.9}, "structure": {"cell": {"a": 4.582, "c": 27.433}, "sites": [["La", "3a", 0, 0, 0], ["Cu", "3b", 0, 0, 0.5], ["Au", "6c", 0, 0, 0.1368], ["Au", "6c", 0, 0, 0.3976], ["In", "6c", 0, 0, 0.2399]], "relaxed_in": "r²SCAN", "starting_structure": "a calculated one from the Alexandria database"}, "ground_state": {"method": "r²SCAN", "program": "dft", "energy_above_hull_meV_per_atom": 62, "magnetic_order": "none"}, "notes_on_the_results": {"notes": ["The plasma frequency is 6.06 eV in the ab plane and 3.26 along c, with a root mean square of 5.29. On their own k-mesh, these sums have 0.33 states per eV and atom at the Fermi level.", "The resistivity times λ is 11.6 × 10⁻¹⁶ Ω m² in the ab plane and 32.9 along c, with a harmonic mean of 14.8."]}, "run_times": {"this_property": ["r²SCAN single point with band energies (8 atoms, 338 k-points, bands at 50 k-points): 14 s on 4 vCPUs (AMD EPYC).", "r²SCAN single point with band energies, 4 runs (8 atoms, 338 k-points): from 10 s (bands at 144 k-points) to 19 s (bands at 320 k-points) on 16 vCPUs (AMD EPYC), summing to 62 s.", "BoltzTraP2, band interpolation and Boltzmann transport, 3 runs (8 atoms, 6 bands): from 8 s (50 irreducible k-points) to 11 s (319 irreducible k-points) on 4 vCPUs (AMD EPYC), summing to 30 s.", "Together these used 19 vCPU-minutes."]}}